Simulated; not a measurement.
{"fragment": "Ni(CH3NC(CH3)NCH2)(Me-amd)", "formula": "NiC8H17N4", "abbreviations": {"Me-amd": "N,N'-dimethylacetamidinate, C4H9N2"}, "face": "NiAl(110)", "about": "Part of a network of reactions for the thermal atomic layer deposition of NiAl on itself. The slab was cut from the crystal at rev-vdW-DF2's lattice (a = 2.881 Å), and is 6.2 Å thick, with its lowest 50% of atoms held and Al and Ni outermost. In rev-vdW-DF2 it had the lowest surface energy of 8 endings of 5 low-index faces that aren't polar, each in its smallest cell, at chemical potentials midway between those of the film's equilibria with its two neighbouring solids. In rev-vdW-DF2's tests of this slab with Cl, CO and an adatom, a finer k-mesh than the energies' moved an energy of adsorption by up to 0.02 eV (1.2%), a wider cell (where the site was the same) by 0.01 eV (1.1%), and more held layers by 0.04 eV (2.9%), where the percentages are of those energies' mean size.", "method": "Plane-wave PAW DFT. rev-vdW-DF2 made the structures and vibrations, from starts that learned potentials proposed, and r²SCAN+rVV10, optB88-vdW and RPBE are single points on those structures. optB88-vdW is close kin to rev-vdW-DF2, so their agreement shows little, and RPBE has no dispersion, so it binds large fragments too weakly. A star marks what is adsorbed. Each fragment is alone in its cell on a clean face, where a film that grows is crowded and rough. Energies are electronic, with no zero-point energy unless they say so. The slab is Al56Ni56, with its lowest 56 atoms held, in a cell of 1.64 nm² by 25 Å, with a dipole correction. Its k-mesh is 2×2 shifted for structures and 3×3 for energies, which are extrapolated from a Gaussian smearing of 0.2 eV. Each energy had a search for lower electronic states. rev-vdW-DF2's also tested for a magnet, and the other methods have spin only where it found one. Free molecules and solids were relaxed in rev-vdW-DF2 too, in cells and meshes of their own, and each method has one cutoff for them and the slab. Atoms count as bonded within 1.22 times the sum of their covalent radii plus 0.1 Å, and hollows of different stacking aren't told apart. Wavenumbers are with the slab held still, so by the reduced mass the stretch of a bond to one of its atoms is too low, by up to about half where that atom is much the lighter.", "search": "The learned potential PET-MAD relaxed 112 starts, which were made by docking it at random sites. It then tried 96 changes to the lowest. Another learned potential relaxed 144 more starts. DFT relaxed 4 of the proposed structures.", "known_errors": ["Against 9 binding energies of H, O and small molecules on Ru, Rh and Ir, derived from measurements, the mean absolute error was 0.33 eV (29% of the mean size) in rev-vdW-DF2, 0.49 (43%) in r²SCAN+rVV10, 0.33 (29%) in optB88-vdW and 0.29 (25%) in RPBE. In rev-vdW-DF2, all of them were too strong. RPBE's error is mostly that of NH₃ and two alkanes, which it binds too weakly or not at all. In rev-vdW-DF2, 7 differences between them of over 0.2 eV (0.61 on average) were 25% off, and 100% had the right sign. So rev-vdW-DF2 missed our pass mark (0.2 eV and 25%, with differences under 50% off and 85% right in sign). Trends between faces are barely tested. No measured case had a halogen, a precursor or a large ligand, or was on Mo or a compound.", "In all 26 whole reactions that were checked against tabulated enthalpies (of metal halides, carbonyls and RuO₄), all four methods put the way from the gaseous precursor to the film too far uphill, by a mean 1.6 to 1.9 eV a molecule (47% to 57% of the mean size). Their spread doesn't show this error, and how it's shared among the steps is unknown.", "A random 75 early fragments were searched again, about three times as hard and from another seed. In rev-vdW-DF2 that found a state over 0.1 eV lower (3% of a mean formation energy) in 6 of them, by at most 0.8 eV. The larger ones among them had had about 50 to 65 starts on PET-MAD, where later ones have 112."], "formation_energy_eV": {"reaction": "Ni(solid) + 8 CH4(g) + 4 NH3(g) → Ni(CH3NC(CH3)NCH2)(Me-amd)* + 13.5 H2(g)", "rev-vdW-DF2": 7.73, "r²SCAN+rVV10": 8.76, "optB88-vdW": 7.43, "RPBE": 12.17, "range": "4.74 eV, 53% of their mean size (1.33 eV without RPBE)", "signs": "agree"}, "in_rev-vdW-DF2": {"bonded": "Ni to 2 Al and 2 Ni; C to 1 Ni; N to 1 Al and 1 Ni; N to 1 Al (×3)", "bonds_to_the_slab_Å": {"Ni1–Ni(s)": [2.47, 2.54], "Ni1–Al(s)": [2.49, 2.75], "C2–Ni(s)": [2.0], "N5–Al(s)": [1.93], "N5–Ni(s)": [2.11], "N11–Al(s)": [1.98], "N20–Al(s)": [2.02], "N26–Al(s)": [2.23]}, "own_bonds_Å": {"C2–N5": 1.47, "Ni1–C6": 2.02, "N5–C6": 1.41, "C6–C7": 1.5, "Ni1–N11": 1.94, "C6–N11": 1.39, "N11–C12": 1.47, "C16–N20": 1.47, "N20–C21": 1.33, "C21–C22": 1.51, "Ni1–N26": 1.94, "C21–N26": 1.36, "N26–C27": 1.48}, "bader_charge_e": -2.0, "bader_charges_e": {"Ni1": 0.2, "C2": 0.09, "N5": -1.3, "C6": 0.68, "C7": 0.03, "N11": -1.29, "C12": 0.31, "C16": 0.31, "N20": -1.31, "C21": 0.98, "C22": 0.01, "N26": -1.24, "C27": 0.29}, "work_function_eV": {"clean": 4.87, "with_it": 3.51}, "d_band_centre_of_the_bonded_atoms_when_clean_eV": -1.54, "largest_move_of_a_slab_atom_Å": 0.27, "poses_and_their_eV_above_it_on_the_structures_mesh": [["Ni to 2 Al and 2 Ni; C to 1 Ni; N to 1 Al and 1 Ni; N to 1 Al (×3)", 0.0], ["Ni to 2 Al and 2 Ni; C to 1 Ni; N to 1 Al and 1 Ni; N to 1 Al (×3)", 0.04], ["Ni to 2 Al and 1 Ni; C to 1 Ni; N to 1 Al and 1 Ni; N to 1 Al (×3)", 0.38], ["Ni to 2 Al and 2 Ni; C to 1 Ni; N to 1 Al and 1 Ni; N to 1 Al (×2)", 0.38]], "structure_Å": "Ni1 0.00 0.00 1.69; C2 2.71 2.62 1.72; H3 2.85 3.58 2.24; H4 3.13 1.82 2.35; N5 1.29 2.38 1.42; C6 0.43 1.84 2.39; C7 0.78 2.04 3.84; H8 0.14 1.45 4.50; H9 1.83 1.76 4.02; H10 0.68 3.11 4.11; N11 -0.89 1.70 1.98; C12 -1.97 1.78 2.98; H13 -2.92 1.57 2.48; H14 -2.01 2.80 3.39; H15 -1.84 1.06 3.80; C16 4.56 -0.23 2.92; H17 5.31 -1.01 2.74; H18 5.00 0.71 2.55; H19 4.38 -0.11 4.00; N20 3.30 -0.47 2.19; C21 2.44 -1.32 2.75; C22 2.88 -2.25 3.85; H23 2.46 -1.97 4.83; H24 3.97 -2.29 3.94; H25 2.53 -3.27 3.62; N26 1.15 -1.43 2.30; C27 0.29 -2.40 3.01; H28 -0.74 -2.28 2.64; H29 0.59 -3.44 2.83; H30 0.28 -2.19 4.10; Al(s) 0.99 -1.62 0.09; Al(s) -1.37 1.73 0.06; Ni(s) -1.44 -0.84 -0.22; Ni(s) 1.22 1.02 -0.19; Ni(s) 3.50 2.49 -0.12; Al(s) 0.91 3.56 -0.05; Al(s) 3.44 -0.04 0.23"}, "run_times": ["a search for a fragment's poses with the learned potential PET-MAD (142 atoms): 1,847 s on 16 vCPUs (AMD EPYC).", "relaxations with a learned potential, and not DFT (142 atoms): 21 s on one shared H100.", "rev-vdW-DF2 relaxation of a slab, 5 runs (112 to 142 atoms): 39 to 597 s each on 16 vCPUs (AMD EPYC).", "rev-vdW-DF2 single point on a slab, with a search for lower electronic states, 3 runs (112 to 142 atoms): 30 to 565 s each on 16 vCPUs (AMD EPYC).", "r²SCAN+rVV10 single point on a slab, with a search for lower electronic states, 2 runs (112 to 142 atoms): 181 to 333 s each on 16 vCPUs (AMD EPYC).", "optB88-vdW single point on a slab, with a search for lower electronic states, 2 runs (112 to 142 atoms): 49 to 119 s each on 16 vCPUs (AMD EPYC).", "RPBE single point on a slab, with a search for lower electronic states, 2 runs (112 to 142 atoms): 39 to 107 s each on 16 vCPUs (AMD EPYC).", "rev-vdW-DF2 force constants of an adsorbate by finite differences in the DFT code, 5 runs (142 atoms): 1,406 to 1,777 s each on 16 vCPUs (AMD EPYC)."]}